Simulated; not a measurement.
{"formula": "Mg6Sn2Si", "space_group": "Immm", "property": "elastic stiffness", "method": {"name": "r²SCAN, from the stresses under strains of about 1% with the atoms relaxed, at 0 K", "program": "dft", "known_error": "In our tests of r²SCAN on semiconductors and insulators without moments, the bulk modulus was typically 6% from the measured one (167 crystals), and the shear modulus 4%, mostly too high (57). The strained cells have tetrahedra with Blöchl's correction."}, "notes": ["The constants are the independent ones, in Voigt's notation, with x along a and y in the plane of a and b.", "The first three moduli are a polycrystal's, as Hill's means of Reuss's and Voigt's bounds, and they give the sound speeds and the Debye temperature. The hydrostatic bulk modulus is a single crystal's, in the limit of zero pressure. The minimum conductivity is Cahill's estimate of what vibrations alone would carry in the same solid fully disordered, at high temperature, and isn't the crystal's.", "An elastically stable crystal can still have unstable vibrations.", "The values leave out spin–orbit coupling."], "caution": "The crystal's structure or ground state is in some doubt; see the notes after the results.", "structure": {"cell": {"a": 4.684, "b": 6.629, "c": 14.027}, "sites": [["Mg", "4g", 0, 0.2629, 0], ["Mg", "8l", 0, 0.2428, 0.3399], ["Sn", "4i", 0, 0, 0.1662], ["Si", "2c", 0.5, 0.5, 0]], "relaxed_in": "r²SCAN", "starting_structure": "a calculated one from the Materials Project"}, "values": {"bulk_modulus_GPa": 49.6, "shear_modulus_GPa": 39.8, "young_modulus_GPa": 94.3, "poisson_ratio": 0.18, "elastically_stable": true, "elastic_constants_GPa": {"C11": 103, "C12": 25.9, "C13": 18.4, "C22": 98.9, "C23": 25.1, "C33": 105, "C44": 43.0, "C55": 36.1, "C66": 41.3}, "density_g_per_cm3": 3.14, "hydrostatic_bulk_modulus_GPa": 49.6, "bulk_modulus_bounds_GPa": [49.6, 49.6], "shear_modulus_bounds_GPa": [39.7, 39.9], "universal_anisotropy_index": 0.03, "bulk_over_shear_modulus": 1.24, "young_moduli_along_x_y_z_GPa": [94.8, 88.3, 97.7], "linear_compressibilities_along_x_y_z_per_TPa": [6.85, 6.62, 6.71], "longitudinal_sound_speed_km_per_s": 5.72, "transverse_sound_speed_km_per_s": 3.56, "mean_sound_speed_km_per_s": 3.93, "debye_temperature_K": 404, "minimum_lattice_thermal_conductivity_W_per_m_K": 0.85}, "ground_state": {"method": "r²SCAN", "program": "dft", "energy_above_hull_meV_per_atom": 11, "magnetic_order": "none"}, "notes_on_the_results": {"notes": ["The remaining notes are on the crystal's structure and ground state.", "In r²SCAN, a gap as narrow as this crystal's is often half the real one, or less."]}, "run_times": {"this_property": ["r²SCAN relaxation in a fixed cell for the elastic constants, 6 runs (9 atoms, 15×15×15 k-mesh): from 49 s (4 steps) to 75 s (3 steps) on 16 vCPUs (AMD EPYC), summing to 5.9 min."]}}